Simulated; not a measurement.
{"formula": "HoPt3", "space_group": "Pm-3m", "property": "relaxed structure and ground state", "method": {"name": "r²SCAN0", "program": "our DFT code", "in_general": "The crystal is relaxed with density functional theory in our DFT code, a plane-wave PAW code, using r²SCAN0, a hybrid of r²SCAN with a quarter of exact exchange, with spin. DFT starts from a learned potential's guess (PET-MAD or PET-OMat) where that lies near the starting structure, and from the starting structure too where the guess goes far. A few collinear magnetic orders are tried wherever a moment survives, and the relaxation keeps the starting symmetry unless such an order lowers it. All this is at 0 K, for perfectly ordered crystals, without zero-point energy, spin–orbit coupling, a Hubbard U or long-range dispersion forces. Here r²SCAN relaxes each crystal first and searches its magnetic orders. r²SCAN0 then relaxes it again on a coarser k-mesh, and its energy is corrected to the usual mesh by the change that r²SCAN shows between the two. In HSE06, where we tested it, that leaves an error of about 2 meV per atom in an insulator, and up to 20 in a metal. Where both functionals give a crystal no moments and a gap of over 0.15 eV, and r²SCAN shows that the coarser mesh displaces its structure, that is corrected in the same way.", "caveats": ["Holding 4f in the core can leave false steps in formation energy against La and Lu, which keep it in the valence. We haven't measured them in r²SCAN0. A frozen 4f shell overstates the lanthanides' contraction. In our r²SCAN tests against measured cells, insulators' volumes were typically 2% too large with Pr or Nd and 1 to 2% too small with Dy to Tm, against 0.5% too large with Y, La or Lu.", "Our PAW files hold the 4f electrons of Ho in the core, as those of a trivalent ion, so its 4f moments and levels are left out unless a method treats that shell by name."]}, "notes": ["Ho is calculated as trivalent, with its 4f electrons held in the core, so their moment and levels are left out. Its PAW file is pslibrary's, regenerated by Quantum ESPRESSO 7.5's atomic code with an added f projector that was set by agreement with VASP.", "Holding 4f in the core can leave false steps in formation energy against La and Lu, which keep it in the valence. We haven't measured them in r²SCAN0. A frozen 4f shell overstates the lanthanides' contraction. In our r²SCAN tests against measured cells, insulators' volumes were typically 2% too large with Pr or Nd and 1 to 2% too small with Dy to Tm, against 0.5% too large with Y, La or Lu.", "r²SCAN0 began from r²SCAN's result, and ran on a coarser k-mesh. Its energy is corrected to the usual mesh by the change that r²SCAN shows between the two, which in a metal leaves it uncertain by 5 to 20 meV per atom."], "caution": "Some of these results are doubtful; see the notes after them.", "values": {"volume_Å3_per_atom": 16.64, "density_g_per_cm3": 18.72, "band_gap_eV": 0.0, "magnetic_order_without_4f_moments": "none"}, "structure": {"cell": {"a": 4.052}, "sites": [["Ho", "1a", 0, 0, 0], ["Pt", "3c", 0, 0.5, 0.5]], "relaxed_in": "r²SCAN0", "starting_structure": "a measured one from the Crystallography Open Database", "before_relaxation": {"space_group": "Pm-3m", "cell": {"a": 4.058}, "sites": [["Ho", "1a", 0, 0, 0], ["Pt", "3c", 0, 0.5, 0.5]]}}, "measured": ["Measured at an unlisted temperature: a = 4.058 Å (Moriarty et al., Acta Crystallographica 19, 285, 1965; COD 2310228). The relaxed volume is 0.4% smaller."], "notes_on_the_results": {"notes": ["Relaxed HoPt₃: space group Pm-3m, 4 atoms in the primitive cell, 16.64 Å³ per atom, 18.72 g/cm³", "Neighbours: Ho has 12 Pt at 2.87 Å [cuboctahedron]. Pt has 4 Ho at 2.87 Å and 8 Pt at 2.87 Å [cuboctahedron].", "Formation energy: −1.299 eV per atom, from hcp Ho (space group P6_3/mmc, with weak ferromagnetic 5d moments in r²SCAN0) and fcc Pt (space group Fm-3m; taken without spin, since in our test a weakly magnetic state that lay 0.09 eV per atom lower on a coarse k-mesh couldn't be kept through a relaxation).", "Magnetism: no moments. Ho's 4f moment is left out, since its 4f electrons are held in the core. No lower state with moments came from a search in r²SCAN, or from a start with high spins in r²SCAN0.", "r²SCAN had relaxed the crystal to 16.93 Å³ per atom.", "Band gap (r²SCAN0): none, so it is a metal."], "on_the_method": {"caveats": ["Formation energy: −1.299 eV per atom, from hcp Ho (space group P6_3/mmc, with weak ferromagnetic 5d moments in r²SCAN0) and fcc Pt (space group Fm-3m; taken without spin, since in our test a weakly magnetic state that lay 0.09 eV per atom lower on a coarse k-mesh couldn't be kept through a relaxation)."]}}, "run_times": {"this_calculation": ["Our DFT code, r²SCAN single point, 6 runs (4 atoms): from 6 s (500 k-points, light settings) to 11 s (3,456 k-points) on 4 vCPUs (Intel Xeon), summing to 43 s.", "Our DFT code, r²SCAN relaxation, 2 runs (4 atoms): 11 s (9×9×9 k-mesh, 5 steps) and 17 s (3,456 k-points, 2 steps) on 4 vCPUs (Intel Xeon).", "Our DFT code, r²SCAN0 single point, 3 runs (4 atoms, 500 k-points): from 34 s to 83 s (spin-polarised) on 16 vCPUs (AMD EPYC), summing to 2.9 min.", "Our DFT code, r²SCAN0 relaxation (4 atoms, 500 k-points, 5 steps): 1.9 min on 16 vCPUs (AMD EPYC).", "Together these used 81 vCPU-minutes."]}}